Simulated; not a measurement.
{"formula": "Ag2FeSbO6", "space_group": "P2_1/c", "property": "refractive index and optical absorption", "method": {"name": "r²SCAN+U by independent particles, moved to HSE06's gap, without excitons, local fields, phonons or spin–orbit coupling", "program": "dft", "known_error": "We have no test on magnets, and in our tests on 54 other crystals with direct gaps over 1.2 eV, it missed the refractive index measured below the gap by 3% on average."}, "notes": ["HSE06 can hold up moments and open a false gap in a compound that is really a metal, as many with one d electron or a mixed valence are.", "The onsets share the error of HSE06's gap. In our tests on 44 magnetic insulators of 3d metals, HSE06 missed the measured gap, mostly an edge of absorption, by 0.7 eV on average, and was usually too wide.", "The remaining notes are on the crystal's structure and ground state.", "r²SCAN+U can choose the wrong magnetic order, or give one to a crystal that really has none."], "caution": "Some of these results are doubtful; see the notes after them.", "structure": {"cell": {"a": 5.356, "b": 5.482, "c": 9.44, "beta": 123.49}, "sites": [["Ag", "4e", 0.231, 0.0642, 0.7209], ["Fe", "2a", 0, 0, 0], ["Sb", "2d", 0.5, 0, 0.5], ["O", "4e", 0.1407, 0.047, 0.2561], ["O", "4e", 0.2714, 0.7136, 0.0595], ["O", "4e", 0.3576, 0.219, 0.067]], "relaxed_in": "r²SCAN+U (U = 2.5 eV on Fe)", "starting_structure": "a calculated one from the Open Quantum Materials Database"}, "values": {"refractive_index_at_long_wavelengths": 2.79, "electronic_permittivity": 7.76, "refractive_index_at_589_nm": 2.91, "refractive_index_at_589_nm_by_polarisation": {"at 5° from c": 2.73, "nearly perpendicular to the bc plane": 2.73, "along b": 3.37}, "birefringence_at_long_wavelengths": 0.816, "birefringence_at_589_nm": 0.649, "abbe_number": null, "onset_of_direct_absorption_at_1_per_μm_eV": 1.67, "onset_above_band_gap_eV": 0.08, "onset_of_direct_absorption_at_10_per_μm_eV": 1.7, "direct_absorption_at_589_nm_per_μm": 32, "efficiency_of_an_ideal_solar_cell_0.5_μm_thick_by_direct_absorption_percent": 27.7}, "ground_state": {"method": "r²SCAN+U", "program": "dft", "energy_above_hull_meV_per_atom": 135, "magnetic_order": "antiferromagnetic"}, "notes_on_the_results": {"notes": ["Every transition is moved up by 1.15 eV, which makes the least direct gap 1.67 eV, as in HSE06. The band gap in HSE06 is 1.59 eV, and without phonons nothing is absorbed between the two.", "The transition across r²SCAN+U's least direct gap is forbidden or nearly so: its Kane energy 2|p|²/m is under 0.01 eV. No transition at that point up to 3.0 eV higher has a mean Kane energy of 1 eV. But absorption is strong just above that gap, so the transition across the least direct gap doesn't describe the edge.", "Up to 9 eV, the mean ε₂, smoothed by 0.1 eV, has peaks of 9.3 at 2.0 eV, 5.8 at 3.1 eV and 4.5 at 4.7 eV.", "Light of 589 nm lies above the direct gap, so the index there is the real part of a complex one, which we haven't tested and which can change fast with the wavelength. The mean index doesn't rise from 656 nm to 486, where it is 3.63 and 2.56, so it has no Abbe number.", "Sunlight (AM1.5G) offers 25.9 mA/cm² above the band gap of 1.59 eV, of which a film 500 nm thick on a mirror, with no reflection at its front, absorbs 23.4 by direct transitions. With only the radiative loss of a perfect absorber with that gap, a film's efficiency would be 27.7%. That is as uncertain as the absorption near the edge.", "The shift exceeds the gap that it corrects, so the strength of the absorption near the edge is uncertain. Where that absorption is strong, the index is uncertain too, even at long wavelengths. In a magnet one shift for all transitions is crude, and those within an ion's own shell, which colour many such crystals, are missing. If p, d or f levels of Sb form a band edge, spin–orbit coupling mixes them, which can brighten a weak or forbidden transition, though not one that parity forbids.", "The remaining notes are on the crystal's structure and ground state.", "The crystal has moments on Ag, which has no U, and in our tests on such compounds the gap in r²SCAN+U was typically a third of HSE06's."]}, "run_times": {"this_property": ["HSE06 single point with band energies (40 atoms, 16 k-points, bands at 4 k-points, spin-polarised): 76 s on 32 vCPUs (AMD EPYC).", "r²SCAN+U single point with independent-particle optics (40 atoms, 96 k-points, 336 bands, k·p interpolation between the k-points, spin-polarised): 3.4 min on 16 vCPUs (AMD EPYC).", "r²SCAN+U single point with independent-particle optics (40 atoms, 96 k-points, 1 k-point for the optics, 70 empty bands, spin-polarised): 70 s on 16 vCPUs (AMD EPYC).", "Together these used 1.9 vCPU-hours."]}}